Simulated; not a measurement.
{"property": "capture of carriers at a defect's level", "host": "α-quartz SiO₂", "formula": "SiO2", "space_group": "P3_221", "defect": "C on a site of Si next to an interstitial K", "symbol": "C_Si–K_i", "level": "(+2/+1)", "method": "Every value is calculated by DFT, and not measured, in our plane-wave PAW DFT code. Each is under its method's name: the screened hybrid HSE06; DD-r²SCAN, which is r²SCAN with a share of 1/ε∞ = 0.417 of unscreened exact exchange; the middle-range hybrid HISS; or plain r²SCAN, whose gap is too narrow. The cell has 144 sites, on r²SCAN's lattice, with one mean-value k-point and smooth cutoffs centred on 510 eV (HSE06 and HISS) and 540 eV (DD-r²SCAN and r²SCAN). Each charge's start came from a search of many sites, shapes and spins in r²SCAN and HSE06, on an earlier build. HSE06 relaxed those starts. To find two states that a downhill path joins, one charge's structure is then given the other charge and relaxed. Each method relaxed both states at those spins, and followed each along the line through the minima, with closed shells kept unpolarised. Lower electronic states were searched for at both minima's structures, and not at the other points. The points take a looser SCF tolerance than the default, which moved a test's energy by under 0.2 meV. Where the carrier leaves its orbital on the defect, the difference of the two curves is extended as a straight line. Levels have Kumagai and Oba's correction (Phys. Rev. B 89, 195205), and count from that method's own band edges. The ions beyond the cell are added, as a second vibration that a point charge displaces, to the relaxation energies, Huang–Rhys factors, light, barriers and cross-sections. Cross-sections follow Alkauskas, Yan and Van de Walle (Phys. Rev. B 90, 075202), on each method's anharmonic curves. All take HSE06's electron–phonon coupling with the bands within 26 meV of the edge, uncorrected for the cell's charge, and a point charge's Sommerfeld factor at HSE06's harmonic mean mass. That analysis is by our own code. There is no spin–orbit coupling, dispersion term, vibrational entropy or narrowing of the gap by vibrations.", "lab_check": {"result": "This kind missed most of the marks that were set before it was compared with measurements. Only its levels passed. The figures are HSE06's, mostly for Si, Ge and GaN, and no gate oxide or silicon nitride was checked.", "levels": "Passed in HSE06 and DD-r²SCAN, and missed in the other two. 55 of 57 were found, and missed by 0.13 eV on average (10% of the gap), and by up to 0.67. DD-r²SCAN's missed by 0.13, HISS's by 0.18 and r²SCAN's by 0.28. Differences within a host missed by 0.14 eV, which is 90% of their mean size, though those over 0.2 eV had the right sign in 93% of pairs. The only three in oxides (Ga₂O₃ and ZnO) were all about 0.4 eV too shallow (34 to 71% of their depth). HSE06's gaps of GaN and AlN are 8% too narrow, and the other hybrids' 5 to 16% too wide. Oxides' gaps may be further off.", "relaxation_energies": "Missed. 20 were too large by 0.17 eV on average (53% of the measured mean), as an offset and not a factor, and the other hybrids' were larger still. In GaN about 0.07 eV of that comes from how the measured ones are defined. Changes within a host were good to 28%, and those over 0.1 eV had the right sign in 96% of pairs. Ten phonon energies were 37% too low, largely as they leave out the ions beyond the cell.", "light": "Missed. All 16 energies were too low, by 0.45 eV on average (17%; DD-r²SCAN's missed by 12% and HISS's by 11%) and by up to 1.3 in ZnO, though changes over 0.2 eV within a host all had the right sign. Ten widths in GaN were within 11% on average, but their order was unreliable.", "cross_sections": "Missed badly. 30 of 44 got a value. The 16 that release under three times their relaxation energy were off by a median factor of 10, and by up to 10⁵. The other 14 were off by a median factor of about 6,000, and by up to 10¹⁰ or more, nearly all too low, as were all 7 at attractive centres.", "barriers": "Missed. The cross-sections' own had a value for only 11, which missed by 0.02 eV on average, or as much as their size. Of the 16 classical barriers on the curves, 8 were under 0.1 eV, and the rest were 0.12 to 2.3 eV. So a high barrier or a small cross-section here doesn't show that the real capture is slow."}, "known_error": "A random sample, of 69 levels of 25 defects, was repeated in HSE06 in a cell about twice as large, at one k-point. In gaps over 2 eV the levels moved by 0.3% of the gap on average, the relaxation energies by 1.5% of their mean and the barriers by 5% of theirs. In narrower gaps those were 1.3%, 7% and 27%, the last mostly in a few cases. Cross-sections typically moved under twofold, but at worst by over 10⁵ (in Ge). By the later, fuller set of those repeats, about one in nine distances between the minima, and one in seven Huang–Rhys factors, moved by 10% or more. Searching 26 crossings in all coordinates changed their barriers by about 20% of their mean, and lowered 5 by over 0.1 eV. In a small cell, VASP's HSE06 repeated 172 sums of the two relaxation energies to 0.3% of their mean in the wider gaps, and to 0.5% in the narrower. In one more it ended in another electronic state, and was 55% higher. A barrier that rests on an extended curve is rough. Searching 61 defects again, with three times the random moves, found a lower state at 7 of their 183 stable charges (4%).", "definitions": "Q is the mass-weighted distance along the straight line from the higher charge's minimum (x = 0) to the lower's (x = 1). A charge's relaxation energy is its energy at the other's structure above its own minimum. Its phonon energy is from the cell's curvature along Q about that minimum, and its Huang–Rhys factor counts the phonons in its relaxation. A barrier on the curves is the least classical energy at which the two states meet, with the carrier at its band's edge. Tunnelling or a crossing off the line can make a real activation energy far lower, and a repulsive centre's field adds to it. Marcus's is (released − λ)²/4λ, for the mean relaxation energy λ, where the two are within twofold. A capture is inverted if it releases more than the final charge's relaxation energy. Light's energies are vertical ones, between the level and that band's edge. They're given where they lie in the gap and both charges keep the carrier on the defect, and don't show that it glows. A width is at half height, for a Gaussian. It takes one vibration along the line for all those in the cell, and so is narrower than they would give wherever soft and stiff ones both take part. A cross-section is for direct capture by many phonons alone, into one final structure, and is the coefficient over √(3kT/m), with the density-of-states mass. It leaves out capture through excited or hydrogen-like states, other vibrations, Auger capture and light, so a real one can be far larger. The carrier is taken to be in its band, though many oxides trap holes by themselves. A host's atom between the sites, with an empty site beside it, has sometimes just swung aside by about 1 Å, with its bonds whole. A small v is a vacancy.", "notes_with_values_in_HSE06_unless_they_name_another_method": ["Some of these results are doubtful; see the notes after them."], "band_gap_eV": {"HSE06": 7.82, "DD-r²SCAN": 10.58, "HISS": 8.97, "r²SCAN": 6.61}, "level_above_valence_band_eV": {"HSE06": 1.13, "DD-r²SCAN": 2.96, "HISS": 1.8, "r²SCAN": 0.29}, "distance_between_the_minima_u½Å": {"HSE06": 3.54, "DD-r²SCAN": 3.47, "HISS": 3.59, "r²SCAN": 3.72}, "longest_move_of_an_atom_Å": {"HSE06": 0.35, "DD-r²SCAN": 0.35, "HISS": 0.36, "r²SCAN": 0.35}, "part_of_each_relaxation_energy_from_ions_beyond_the_cell_eV": 0.33, "states": [{"charge": 2, "net_spin_μB": 1, "structure_in_HSE06": "One C lies 0.98 Å from a 4-fold site of Si, with 3 O at 1.25 to 1.29 Å and 1 K at 3.05 Å. One K lies between the sites, with 7 O at 2.45 to 3.18 Å, 1 C at 3.05 Å and 1 Si at 3.09 Å. Those two atoms are 3.05 Å apart.", "relaxation_is_a_rough_one_from_an_extended_curve_in": "r²SCAN", "relaxation_energy_eV": {"HSE06": 1.36, "DD-r²SCAN": 1.5, "HISS": 1.49, "r²SCAN": 1.23}, "phonon_energy_meV": {"HSE06": 26, "DD-r²SCAN": 27, "HISS": 26, "r²SCAN": 23}, "Huang_Rhys_factor": {"HSE06": 43.0, "DD-r²SCAN": 46.0, "HISS": 47.0, "r²SCAN": 41.0}}, {"charge": 1, "net_spin_μB": 0, "structure_in_HSE06": "One C lies 0.95 Å from a 4-fold site of Si, with 3 O at 1.26 to 1.30 Å and 1 K at 3.05 Å. One K lies between the sites, with 7 O at 2.33 to 3.11 Å and 1 C at 3.05 Å. Those two atoms are 3.05 Å apart.", "relaxation_energy_eV": {"HSE06": 1.5, "DD-r²SCAN": 1.58, "HISS": 1.58, "r²SCAN": 1.41}, "phonon_energy_meV": {"HSE06": 29, "DD-r²SCAN": 31, "HISS": 30, "r²SCAN": 26}, "Huang_Rhys_factor": {"HSE06": 43.0, "DD-r²SCAN": 43.0, "HISS": 44.0, "r²SCAN": 44.0}}], "electron_capture": {"reaction": "C_Si–K_i(+2) + e⁻ → C_Si–K_i(+1)", "centre": "attractive", "energy_released_eV": {"HSE06": 6.7, "DD-r²SCAN": 7.62, "HISS": 7.17, "r²SCAN": 6.32}, "barrier_rests_on_an_extended_curve_in": "r²SCAN", "barrier_on_the_curves_eV": {"HSE06": "over 2.5", "DD-r²SCAN": "over 2.5", "HISS": "over 2.5", "r²SCAN": "over 2.5"}, "Marcus's_barrier_eV": {"HSE06": "over 2.5", "DD-r²SCAN": "over 2.5", "HISS": "over 2.5", "r²SCAN": "over 2.5"}, "emitted_light_eV": {"HSE06": 5.2, "DD-r²SCAN": 6.04, "HISS": 5.59, "r²SCAN": 4.91}, "its_width_at_0_K_eV": {"HSE06": 0.64, "DD-r²SCAN": 0.65, "HISS": 0.65, "r²SCAN": 0.62}, "absorbed_light_that_frees_the_carrier_eV": {"DD-r²SCAN": 9.12, "HISS": 8.66}, "doubts_on_the_cross_section": "In HSE06 the capture releases over three times its relaxation energy, where one vibration gives far too little, and other routes usually take over. The coupling along the line is very weak, as it is where symmetry forbids it, so other vibrations, or a band just past the edge, may carry the capture. An attractive centre often captures much faster through its hydrogen-like states.", "direct_multiphonon_cross_section_at_300_K_cm²": {"HSE06": "under 1e-24", "DD-r²SCAN": "under 1e-24", "HISS": "under 1e-24", "r²SCAN": "under 1e-24"}, "in_HSE06": {"coupling_eV_per_u½Å": 0.0004, "coupling_taken_at": "C_Si–K_i(+1)", "Sommerfeld_factor_at_300_K": 51.0}}, "hole_capture": {"reaction": "C_Si–K_i(+1) + h⁺ → C_Si–K_i(+2)", "centre": "repulsive", "energy_released_eV": {"HSE06": 1.13, "DD-r²SCAN": 2.96, "HISS": 1.8, "r²SCAN": 0.29}, "barrier_rests_on_an_extended_curve_in": "r²SCAN", "barrier_on_the_curves_eV": {"HSE06": 0.01, "HISS": 0.02}, "Marcus's_barrier_eV": {"HSE06": 0.02, "DD-r²SCAN": 0.33, "HISS": 0.01, "r²SCAN": 0.2}, "emitted_light_eV": {"DD-r²SCAN": 1.46, "HISS": 0.31}, "its_width_at_0_K_eV": {"DD-r²SCAN": 0.64}, "absorbed_light_that_frees_the_carrier_eV": {"HSE06": 2.63, "DD-r²SCAN": 4.54, "HISS": 3.38, "r²SCAN": 1.7}, "no_cross_section": "No usable electron–phonon coupling was obtained."}, "agreement_between_methods": {"the_level_lies": {"in the gap's lower half": "HSE06, DD-r²SCAN, HISS and r²SCAN"}, "the_lower_barrier_on_the_curves_is": {"the hole's": "HSE06, DD-r²SCAN, HISS and r²SCAN"}, "the_electron's_capture_is": {"inverted": "HSE06, DD-r²SCAN, HISS and r²SCAN"}, "the_hole's_capture_is": {"not inverted": "HSE06 and r²SCAN", "inverted": "DD-r²SCAN and HISS"}, "range_of_λ_among_the_hybrids_as_percent_of_its_mean": 7}, "atoms_in_HSE06": {"orbital_that_takes_the_carrier": "By Löwdin's projections at x = 0.5 and one k-point, which can make like atoms differ, it has 82% on O4 (mostly p) and 8% on O8 (mostly p), and 1% on the half of the atoms that is furthest from the defect.", "columns": "atom | place at x = 0, in Å from the defect's middle | move to x = 1, in Å | moments at x = 0 and 1, in μB | Bader charges likewise", "nearest_atoms": ["C1 | 1.43 -0.29 -0.44 | 0.02 0.05 0.07 | 0.00 0.00 | 2.49 2.50", "K1 | -1.43 0.29 0.44 | -0.06 -0.04 -0.13 | 0.01 0.00 | 0.87 0.85", "O1 | 1.78 0.58 -1.27 | 0.14 -0.02 0.05 | 0.00 0.00 | -1.41 -1.42", "O2 | 1.99 -0.40 0.70 | 0.03 -0.02 0.05 | 0.01 0.00 | -1.37 -1.39", "O3 | 0.44 -1.07 -0.71 | 0.02 0.07 0.02 | 0.00 0.00 | -1.42 -1.43", "O4 | 0.36 1.94 0.72 | -0.05 -0.22 -0.19 | 0.83 0.00 | -0.90 -1.59", "O5 | -1.63 -1.53 2.38 | 0.01 0.00 -0.02 | 0.00 0.00 | -1.67 -1.67", "O6 | -1.37 2.01 2.74 | 0.02 -0.11 -0.12 | 0.00 0.00 | -1.67 -1.68", "O7 | -1.46 1.87 -2.33 | -0.09 -0.06 -0.05 | 0.00 0.00 | -1.67 -1.67", "Si1 | -0.24 2.87 1.96 | 0.09 -0.23 -0.25 | 0.03 0.00 | 3.33 3.31", "O8 | 1.09 3.06 2.81 | -0.05 -0.04 -0.06 | 0.06 0.00 | -1.63 -1.68"]}, "curves_in_HSE06": {"columns": "x | Q in u½Å | the cell's energy in eV above its own minimum, of C_Si–K_i(+2) | of C_Si–K_i(+1). Brackets mark a point that the curve leaves out, as one charge's electrons are changing their state there or before it, and a dash one that wasn't obtained.", "points": ["-1.70 | -6.02 | 2.594 | 7.285", "-1.23 | -4.36 | 1.390 | 5.179", "-0.79 | -2.80 | 0.590 | 3.471", "-0.37 | -1.31 | 0.134 | 2.116", "0.00 | 0.00 | 0.000 | 1.167", "0.25 | 0.89 | 0.063 | 0.672", "0.50 | 1.77 | 0.255 | 0.306", "0.75 | 2.66 | 0.579 | 0.078", "1.00 | 3.54 | 1.031 | 0.000", "1.34 | 4.73 | (1.782) | 0.149", "1.67 | 5.91 | – | 0.610", "2.01 | 7.11 | – | 1.408", "2.35 | 8.34 | – | 2.608"]}, "host_crystal": {"primitive_cell_Å": ["4.9192 0.0000 0.0000", "-2.4596 4.2602 0.0000", "0.0000 0.0000 5.4160"], "supercell_matrix": [[-2, 1, 0], [-2, -3, 0], [2, 1, 2]], "nearest_image_Å": 13, "means_over_directions_in_r²SCAN": {"optical_permittivity": 2.4, "static_permittivity": 4.5, "mean_longitudinal_optical_phonon_meV": 124}, "masses_of_one_band_and_valley_in_HSE06": {"electron": {"density_of_states": 0.49, "harmonic_mean": 0.49}, "hole": {"density_of_states": 4.2, "harmonic_mean": 3.0}}}, "notes_on_the_results": {"notes_with_values_in_HSE06_unless_they_name_another_method": ["The search for starts, in HSE06 or r²SCAN, met a state a little under its own lowest C_Si–K_i(+2), at this charge or another, in which the host had rearranged further or another defect had formed. That state wasn't taken as a start.", "This C_Si–K_i(+1) lies 0.45 eV above the lowest that was found at that charge, and so is metastable. The level between the two charges' lowest states is at 0.67 eV from the valence band's edge.", "A level that involves a strongly relaxed state can depend on the cell. "]}, "run_times": ["HSE06 relaxation and search for lower electronic states in our DFT code, 4 runs (145 atoms): 18 to 38 s each on one H100.", "HSE06 in our DFT code: both charges' relaxations, the points of both curves, and the searches for lower electronic states (145 atoms): 187 s on one H100.", "HSE06 relaxation of the perfect supercell, and band edges in the primitive cell, in our DFT code (144 atoms): 15 s on one H200.", "HSE06 electron–phonon couplings with the band edges in our DFT code (145 atoms): 128 s on one H100.", "DD-r²SCAN in our DFT code: both charges' relaxations, the points of both curves, and the searches for lower electronic states (145 atoms): 253 s on one H100.", "DD-r²SCAN relaxation of the perfect supercell, and band edges in the primitive cell, in our DFT code (144 atoms): 14 s on one H200.", "HISS in our DFT code: both charges' relaxations, the points of both curves, and the searches for lower electronic states (145 atoms): 226 s on one H100.", "HISS relaxation of the perfect supercell, and band edges in the primitive cell, in our DFT code (144 atoms): 24 s on one H200.", "r²SCAN in our DFT code: both charges' relaxations, the points of both curves, and the searches for lower electronic states (145 atoms): 677 s on 32 vCPUs (Intel Xeon 6975P-C).", "r²SCAN relaxation of the perfect supercell, and band edges in the primitive cell, in our DFT code (144 atoms): 10 s on 32 vCPUs (AMD EPYC)."]}